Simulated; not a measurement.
{"series": "Responses to fields and strains: Fluorite oxides with 1 Mg on cation sites and 1 anion vacancy, in a cell of 32 formula units, as a (111) film at +1% strain", "what_changes": "the host", "about": "These values are gathered from the members' own records, and the series may have further members that aren't given here. A pair of members is compared in the methods that have both. The methods disagree on it if two put it in opposite orders, each by more than any stated margin, and it's otherwise too close to tell if one is within that margin. Signs are counted likewise. A percentage is null where the mean size is within the margin. Agreement between methods doesn't show that they're right.", "quantities": [{"quantity": "the polar phase's static permittivity normal to the film", "methods_and_checks": ["DFT, for one domain at 0 K, from structures that the learned potential PET-MAD proposed. Each functional has its own relaxations. Against measurements, the static permittivity of stress-free cells in r²SCAN+rVV10 had errors of −31 to +145% (8 values) in HfO2 and its alloys and −11 to +27% (6 values) in ZrO2 and its alloys."], "members": [{"member": "Hf0.5Zr0.5O2", "r²SCAN+rVV10": 23.5, "r²SCAN": 24.1, "PBEsol": 24.8, "LDA": 23.6}, {"member": "HfO2", "r²SCAN+rVV10": 21.1, "r²SCAN": 21.8, "PBEsol": 22.5, "LDA": 21.4}, {"member": "ZrO2", "r²SCAN+rVV10": 25.9, "r²SCAN": 26.5, "PBEsol": 27.2, "LDA": 25.7}], "agreement": {"margin": 0.3, "all methods": {"on_each_member's_sign": {"agree": 3, "disagree": 0}, "on_each_pair's_order": {"agree": 3, "disagree": 0}}, "r²SCAN against r²SCAN+rVV10": {"on_each_member's_sign": {"agree": 3, "disagree": 0}, "on_each_pair's_order": {"agree": 3, "disagree": 0}, "mean_difference": 0.633, "mean_absolute_difference_as_percent_of_the_mean_size": 2.7, "mean_absolute_difference_in_changes_between_members_as_percent_of_their_mean_size": 2.1}, "PBEsol against r²SCAN+rVV10": {"on_each_member's_sign": {"agree": 3, "disagree": 0}, "on_each_pair's_order": {"agree": 3, "disagree": 0}, "mean_difference": 1.33, "mean_absolute_difference_as_percent_of_the_mean_size": 5.7, "mean_absolute_difference_in_changes_between_members_as_percent_of_their_mean_size": 2.1}, "LDA against r²SCAN+rVV10": {"on_each_member's_sign": {"agree": 3, "disagree": 0}, "on_each_pair's_order": {"agree": 3, "disagree": 0}, "mean_difference": 0.0667, "mean_absolute_difference_as_percent_of_the_mean_size": 0.9, "mean_absolute_difference_in_changes_between_members_as_percent_of_their_mean_size": 10.4}}}, {"quantity": "the polar phase's e33, in C/m²", "methods_and_checks": ["DFT, for one domain at 0 K, from structures that the learned potential PET-MAD proposed. Each functional has its own relaxations. Signs are for an axis along the polarisation, as counted from the fluorite structure. This quantity wasn't checked against measurements in HfO2 or ZrO2."], "members": [{"member": "Hf0.5Zr0.5O2", "r²SCAN+rVV10": -1.26, "r²SCAN": -1.19, "PBEsol": -1.19, "LDA": -1.3}, {"member": "HfO2", "r²SCAN+rVV10": -1.21, "r²SCAN": -1.18, "PBEsol": -1.16, "LDA": -1.23}, {"member": "ZrO2", "r²SCAN+rVV10": -1.36, "r²SCAN": -1.26, "PBEsol": -1.28, "LDA": -1.44}], "agreement": {"margin": 0.015, "all methods": {"on_each_member's_sign": {"agree": 3, "disagree": 0}, "on_each_pair's_order": {"agree": 2, "disagree": 0, "too_close_to_tell": 1}}, "r²SCAN against r²SCAN+rVV10": {"on_each_member's_sign": {"agree": 3, "disagree": 0}, "on_each_pair's_order": {"agree": 2, "disagree": 0, "too_close_to_tell": 1}, "mean_difference": 0.0667, "mean_absolute_difference_as_percent_of_the_mean_size": 5.2, "mean_absolute_difference_in_changes_between_members_as_percent_of_their_mean_size": 46.7}, "PBEsol against r²SCAN+rVV10": {"on_each_member's_sign": {"agree": 3, "disagree": 0}, "on_each_pair's_order": {"agree": 3, "disagree": 0}, "mean_difference": 0.0667, "mean_absolute_difference_as_percent_of_the_mean_size": 5.2, "mean_absolute_difference_in_changes_between_members_as_percent_of_their_mean_size": 20.0}, "LDA against r²SCAN+rVV10": {"on_each_member's_sign": {"agree": 3, "disagree": 0}, "on_each_pair's_order": {"agree": 3, "disagree": 0}, "mean_difference": -0.0467, "mean_absolute_difference_as_percent_of_the_mean_size": 3.7, "mean_absolute_difference_in_changes_between_members_as_percent_of_their_mean_size": 40.0}}}, {"quantity": "the polar phase's d33 with its plane clamped, in pm/V", "methods_and_checks": ["DFT, for one domain at 0 K, from structures that the learned potential PET-MAD proposed. Each functional has its own relaxations. Signs are for an axis along the polarisation, as counted from the fluorite structure. This quantity wasn't checked against measurements in HfO2 or ZrO2."], "members": [{"member": "Hf0.5Zr0.5O2", "r²SCAN+rVV10": -1.04, "r²SCAN": -1.51, "PBEsol": -0.95, "LDA": -0.27}, {"member": "HfO2", "r²SCAN+rVV10": -1.0, "r²SCAN": -1.44, "PBEsol": -0.96, "LDA": -0.5}, {"member": "ZrO2", "r²SCAN+rVV10": -1.01, "r²SCAN": -1.46, "PBEsol": -0.86, "LDA": -0.09}], "agreement": {"margin": 0.05, "all methods": {"on_each_member's_sign": {"agree": 3, "disagree": 0}, "on_each_pair's_order": {"agree": 0, "disagree": 1, "too_close_to_tell": 2}}, "r²SCAN against r²SCAN+rVV10": {"on_each_member's_sign": {"agree": 3, "disagree": 0}, "on_each_pair's_order": {"agree": 0, "disagree": 0, "too_close_to_tell": 3}, "mean_difference": -0.453, "mean_absolute_difference_as_percent_of_the_mean_size": 44.6, "mean_absolute_difference_in_changes_between_members_as_percent_of_their_mean_size": null}, "PBEsol against r²SCAN+rVV10": {"on_each_member's_sign": {"agree": 3, "disagree": 0}, "on_each_pair's_order": {"agree": 0, "disagree": 0, "too_close_to_tell": 3}, "mean_difference": 0.0933, "mean_absolute_difference_as_percent_of_the_mean_size": 9.2, "mean_absolute_difference_in_changes_between_members_as_percent_of_their_mean_size": null}, "LDA against r²SCAN+rVV10": {"on_each_member's_sign": {"agree": 3, "disagree": 0}, "on_each_pair's_order": {"agree": 0, "disagree": 0, "too_close_to_tell": 3}, "mean_difference": 0.73, "mean_absolute_difference_as_percent_of_the_mean_size": 71.8, "mean_absolute_difference_in_changes_between_members_as_percent_of_their_mean_size": null}}}, {"quantity": "the tetragonal phase's static permittivity normal to the film, with its fourfold axis at about 55° to the film's normal", "methods_and_checks": ["DFT, for one domain at 0 K, from structures that the learned potential PET-MAD proposed. Each functional has its own relaxations. Against measurements, the static permittivity of stress-free cells in r²SCAN+rVV10 had errors of −31 to +145% (8 values) in HfO2 and its alloys and −11 to +27% (6 values) in ZrO2 and its alloys."], "members": [{"member": "Hf0.5Zr0.5O2", "note": "In every method the tetragonal cell has distorted with the cell's own period, and only 48 to 70% of the Hf and Zr that could have eight bonds keep them. That can halve its permittivity.", "r²SCAN+rVV10": 32.5, "r²SCAN": 33.6, "PBEsol": 33.3, "LDA": 31.3}, {"member": "HfO2", "note": "In every method the tetragonal cell has distorted with the cell's own period, and only 11 to 52% of the Hf and Zr that could have eight bonds keep them. That can halve its permittivity.", "r²SCAN+rVV10": 41.3, "r²SCAN": 33.7, "PBEsol": 36.2, "LDA": 33.3}, {"member": "ZrO2", "r²SCAN+rVV10": 36.0, "r²SCAN": 38.3, "PBEsol": 37.9, "LDA": 33.0}], "agreement": {"margin": 0.3, "all methods": {"on_each_member's_sign": {"agree": 3, "disagree": 0}, "on_each_pair's_order": {"agree": 1, "disagree": 1, "too_close_to_tell": 1}}, "r²SCAN against r²SCAN+rVV10": {"on_each_member's_sign": {"agree": 3, "disagree": 0}, "on_each_pair's_order": {"agree": 1, "disagree": 1, "too_close_to_tell": 1}, "mean_difference": -1.4, "mean_absolute_difference_as_percent_of_the_mean_size": 10.0, "mean_absolute_difference_in_changes_between_members_as_percent_of_their_mean_size": 112.5}, "PBEsol against r²SCAN+rVV10": {"on_each_member's_sign": {"agree": 3, "disagree": 0}, "on_each_pair's_order": {"agree": 2, "disagree": 1}, "mean_difference": -0.8, "mean_absolute_difference_as_percent_of_the_mean_size": 7.1, "mean_absolute_difference_in_changes_between_members_as_percent_of_their_mean_size": 79.5}, "LDA against r²SCAN+rVV10": {"on_each_member's_sign": {"agree": 3, "disagree": 0}, "on_each_pair's_order": {"agree": 2, "disagree": 0, "too_close_to_tell": 1}, "mean_difference": -4.07, "mean_absolute_difference_as_percent_of_the_mean_size": 11.1, "mean_absolute_difference_in_changes_between_members_as_percent_of_their_mean_size": 77.3}}}, {"quantity": "the monoclinic phase's static permittivity normal to the film, with its long axis (when stress-free) at about 55° to the film's normal, its twofold axis at about 55° to the film's normal and the normal within its obtuse angle", "methods_and_checks": ["DFT, for one domain at 0 K, from structures that the learned potential PET-MAD proposed. Each functional has its own relaxations. Against measurements, the static permittivity of stress-free cells in r²SCAN+rVV10 had errors of −31 to +145% (8 values) in HfO2 and its alloys and −11 to +27% (6 values) in ZrO2 and its alloys."], "members": [{"member": "Hf0.5Zr0.5O2", "r²SCAN+rVV10": 21.0, "r²SCAN": 21.4, "PBEsol": 21.7, "LDA": 20.6}, {"member": "HfO2", "r²SCAN+rVV10": 19.7, "r²SCAN": 20.0, "PBEsol": 20.5, "LDA": 19.5}, {"member": "ZrO2", "note": "In every method the monoclinic cell lies 25 to 26% of the way from the pure phase to the antipolar phase, so its permittivity can be far from an undistorted one's.", "r²SCAN+rVV10": 22.2, "r²SCAN": 22.7, "PBEsol": 22.9, "LDA": 21.4}], "agreement": {"margin": 0.2, "all methods": {"on_each_member's_sign": {"agree": 3, "disagree": 0}, "on_each_pair's_order": {"agree": 3, "disagree": 0}}, "r²SCAN against r²SCAN+rVV10": {"on_each_member's_sign": {"agree": 3, "disagree": 0}, "on_each_pair's_order": {"agree": 3, "disagree": 0}, "mean_difference": 0.4, "mean_absolute_difference_as_percent_of_the_mean_size": 1.9, "mean_absolute_difference_in_changes_between_members_as_percent_of_their_mean_size": 8.0}, "PBEsol against r²SCAN+rVV10": {"on_each_member's_sign": {"agree": 3, "disagree": 0}, "on_each_pair's_order": {"agree": 3, "disagree": 0}, "mean_difference": 0.733, "mean_absolute_difference_as_percent_of_the_mean_size": 3.5, "mean_absolute_difference_in_changes_between_members_as_percent_of_their_mean_size": 4.0}, "LDA against r²SCAN+rVV10": {"on_each_member's_sign": {"agree": 3, "disagree": 0}, "on_each_pair's_order": {"agree": 3, "disagree": 0}, "mean_difference": -0.467, "mean_absolute_difference_as_percent_of_the_mean_size": 2.2, "mean_absolute_difference_in_changes_between_members_as_percent_of_their_mean_size": 24.0}}}]}